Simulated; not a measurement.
{"formula": "CoCrO4", "space_group": "Cmcm", "property": "magnetic ground state among collinear orders", "method": {"name": "r²SCAN+U (U = 2.3 eV on Co and 1 eV on Cr)", "program": "dft", "known_error": "On oxides and halides with a U in our tests, it told rightly whether a magnet has a net moment or is an antiferromagnet in 158 of 184, missed measured ordered moments by 0.3 μB on average, and gave an order to 10 of 11 that really have none."}, "notes": ["The moments are spins alone, and a site's is that within a sphere whose radius is about 0.4 of its atom's shortest bond.", "In our tests on oxides, the gap in r²SCAN with a U missed measured ones by 0.5 eV on average, and was about as often too wide as too narrow."], "caution": "Some of these results are doubtful; see the notes after them.", "values": {"magnetic_order": "antiferromagnetic", "kind_of_order_is_decided_in_this_method": true, "net_moment_μB_per_formula_unit": 0.0, "site_moments_μB": {"Co": [2.58, -2.58]}, "list_of_orders": [{"order": "the ground state's order (spins opposed in all of the Co–Co pairs at 3.14 Å and half at 4.96 Å)", "energy_meV_per_magnetic_atom": -6.1}, {"order": "spins opposed in all of the Co–Co pairs at 3.14 Å and all at 4.96 Å", "energy_meV_per_magnetic_atom": -4.9}, {"order": "spins opposed in all of the Co–Co pairs at 3.14 Å and none at 4.96 Å", "energy_meV_per_magnetic_atom": -4.8}, {"order": "spins opposed in half of the Co–Co pairs at 3.14 Å and none at 4.96 Å", "energy_meV_per_magnetic_atom": -2.6}, {"order": "parallel spins", "energy_meV_per_magnetic_atom": 0}]}, "structure": {"cell": {"a": 5.504, "b": 8.248, "c": 6.287}, "sites": [["Co", "4a", 0, 0, 0], ["Cr", "4c", 0, 0.3593, 0.25], ["O", "8f", 0, 0.2457, 0.042], ["O", "8g", 0.2527, 0.4756, 0.25]], "relaxed_in": "r²SCAN+U (U = 2.3 eV on Co and 1 eV on Cr)", "starting_structure": "a measured one from the Crystallography Open Database"}, "ground_state": {"method": "r²SCAN+U", "program": "dft", "energy_above_hull_meV_per_atom": 0}, "notes_on_the_results": {"notes": ["By their coarse meshes of k-points, the list's energies can be several meV off.", "Spins are opposed in all of the Co–Co pairs at 3.14 Å. The spins form alternating (112) layers, 2.6 Å apart.", "This is the lowest state found from ten collinear starts. The list's distances and energies, per Co, are from rougher runs with fewer k-points, on the structure relaxed from parallel spins. With the full k-points, and relaxed only where that promised a gain, this state lies 5.9 meV per Co below parallel spins. The list leaves out further states, from −1.7 up.", "The electrons with a U may settle in several states, and this is the lowest that a search found in this cell. A run that starts from free atoms' orbitals, with high parallel spins, ends instead in another insulating state. Before DFT's relaxation, which may have begun from a structure that a learned potential had relaxed, that lies 2 meV per atom above the lowest state that a search of the orbitals finds."]}}